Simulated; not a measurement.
{"formula": "PtHg", "space_group": "P4/mmm", "property": "sound speeds, the Debye temperature, and rough estimates of the thermal conductivity", "method": {"name": "Christoffel's equation for sound, starting from the crystal as relaxed in vdW-DF-cx", "program": "VASP 6.6.1", "run_in": "vdW-DF-cx", "by_quantity": ["Debye temperature, longitudinal speed of sound, transverse speed of sound: vdW-DF-cx, from the elastic constants"], "in_general": "The elastic constants, from strained cells in the ground state's own method, give the speeds and the Debye temperature. Cahill's model gives the conductivity of a glass, and Slack's formula a rough one for the crystal, with no scattering calculated and the anharmonicity guessed from Poisson's ratio. In our test on 51 measured crystals, with r²SCAN's elastic constants, Slack's was typically off by a factor of 2.6, either way. The ground state's own program gives the stresses. Our own scripts fit the elastic constants to them, and apply the published formulas."}, "values": {"longitudinal_sound_speed_of_a_polycrystal_in_km/s": 3.47, "shear_sound_speed_of_a_polycrystal_in_km/s": 1.47, "Debye_mean_of_the_sound_speeds_in_km/s": 1.65, "highest_sound_speed_in_any_direction_in_km/s": 3.59, "lowest_sound_speed_in_any_direction_in_km/s": 1.22, "acoustic_impedance_of_a_polycrystal_in_MRayl": 65.9, "Debye_temperature_from_the_elastic_constants_in_K": 190, "least_lattice_thermal_conductivity_at_300_K_by_Cahill's_model_in_W/(m_K)": 0.51, "lattice_thermal_conductivity_at_300_K_by_Slack's_formula_in_W/(m_K)": null}, "structure": {"cell": {"a": 2.985, "c": 3.883}, "sites": [["Pt", "1a", 0, 0, 0], ["Hg", "1d", 0.5, 0.5, 0.5]], "relaxed_in": "vdW-DF-cx", "starting_structure": "a measured one from the Crystallography Open Database"}, "notes_on_the_results": {"notes": ["Sound, from the elastic constants by VASP's vdW-DF-cx: in a polycrystal 3.47 km/s lengthwise and 1.47 in shear, from a bulk modulus of 174 GPa, a shear modulus of 41.0 GPa and a density of 18.99 g/cm³. Its acoustic impedance is 65.9 MRayl.", "The three waves' speeds in km/s are 3.59, 1.58 and 1.22 along a; 3.38, 1.58 and 1.58 along c. Over all directions they range from 1.22 to 3.59.", "Debye temperature: 190 K, from a mean speed of 1.65 km/s, which is over the single crystal's directions and weights the slowest waves most.", "Cahill's model gives 0.51 W/(m K) at 300 K for the conductivity that its lattice would have as a glass, which is roughly the least that it could have.", "In vdW-DF-cx it is a metal, whose electrons carry and scatter heat, so Slack's estimate is left out."]}, "run_times": {"this_calculation": ["The learned potential PET-OMat, finite-difference Hessian to precondition DFT's relaxation, 4 runs (2 atoms): 1 s each on 4 vCPUs (Intel Xeon), summing to 4 s.", "VASP, vdW-DF-cx relaxation in a fixed cell for the elastic constants, 4 runs (2 atoms, 15,309 k-points, 1 step): 4.0 to 24 min each on 16 vCPUs, summing to 53 min.", "Together these used 14 vCPU-hours."]}}